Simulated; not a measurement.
{"formula": "Ag4In2Al", "space_group": "Cm", "property": "orbital make-up of the electronic states", "method": {"name": "r²SCAN, with Löwdin's projections of the states", "program": "our DFT code", "known_error": "In our tests on 61 crystals, our DFT code and VASP agreed within 0.05 eV on a centre and 1 point on a share nine times in ten, but another choice of orbitals often changes a share by 10 to 60% of itself, and typically moves a centre by 0.1 eV, or by 0.3 for an early metal's d and 0.7 for a metal's p."}, "notes": ["Our DFT code projects the states on free atoms' orbitals, made orthogonal by Löwdin's method, and our own script averages over energy, so counts and shares are approximate.", "A shell's centre is the mean energy of the middle 80% of its filled states, over all its element's atoms, and its marks are the means around their 10% and 90% points. Its count includes its share of the bonds, so a formally empty shell has one too.", "Energies are from the Fermi level, and states are counted down to −12 eV, or −17 for In 5s, In 5p and Al 3p. A shell may have gaps between its marks, so its centre is a mean and needn't be a level. Weight in a distant band can pull a mark far out, and the centre too.", "Densities of states are of both spins, and are converged to about 5%, except beside narrow peaks and in dips. Those at the Fermi level are averaged over about 0.1 eV, so beside a steep edge they take in its tail.", "The rest of the states lies in shells that aren't named, such as most elements' outer s, or in no orbital, as between the atoms. Most metals' empty p shells aren't projected on, so their neighbours' counts and shares take in part of that weight.", "These states are calculated without spin–orbit coupling, which would split In 5p."], "structure": {"cell": {"a": 5.3, "b": 3.099, "c": 16.08, "beta": 90.34}, "sites": [["Ag", "2a", 0, 0, 0], ["Ag", "2a", 0.0055, 0, 0.2573], ["Ag", "2a", 0.3444, 0, 0.3991], ["Ag", "2a", 0.3526, 0, 0.6976], ["In", "2a", 0.6776, 0, 0.8473], ["In", "2a", 0.6821, 0, 0.5481], ["Al", "2a", 0.6686, 0, 0.1294]], "relaxed_in": "r²SCAN", "starting_structure": "a calculated one from the Alexandria database"}, "values": {"filled_shells": {"Ag 4d": {"electrons_per_atom": 9.8, "centre_eV": -5.2, "lower_mark_eV": -6.2, "upper_mark_eV": -4.0}, "In 5s": {"electrons_per_atom": 1.2, "centre_eV": -5.59, "lower_mark_eV": -9.5, "upper_mark_eV": -1.0}, "In 5p": {"electrons_per_atom": 2.3, "centre_eV": -3.93, "lower_mark_eV": -8.1, "upper_mark_eV": -0.7}, "Al 3p": {"electrons_per_atom": 2.4, "centre_eV": -3.88, "lower_mark_eV": -7.7, "upper_mark_eV": -0.7}}, "states_at_the_fermi_level_per_eV_per_atom": 0.29, "mean_states_per_eV_per_atom_in_ranges_from_the_fermi_level": {"−1.5 to 0 eV": 0.3, "−0.3 to 0 eV": 0.28, "0 to 0.3 eV": 0.3, "0 to 1.5 eV": 0.28}, "shares_at_the_fermi_level_percent": {"In 5p": 33, "Al 3p": 15, "In 5s": 14, "Ag 4d": 10, "the rest": 29}, "states_at_the_fermi_level_per_eV_per_atom_of_its_element": {"Ag 4d": 0.049, "In 5s": 0.14, "In 5p": 0.33, "Al 3p": 0.3}}, "ground_state": {"method": "r²SCAN", "program": "our DFT code", "energy_above_hull_meV_per_atom": 84, "magnetic_order": "none"}, "notes_on_the_results": {"notes": ["Within 1.5 eV of the Fermi level the density of states, per eV and atom and averaged over about 0.1 eV, is highest (0.34) at the upper end of that range. Within 1.5 eV of the Fermi level it is lowest (0.24) at +0.80 eV.", "The remaining notes are on the crystal's structure and ground state.", "The crystal's relaxation began in space group P1 with 7 atoms in the primitive cell, and ended within 0.03 Å of the higher symmetry of space group Cm."]}, "run_times": {"this_property": ["Our DFT code, r²SCAN single point with density of states (7 atoms, 507 k-points, 2,304-point k-mesh for the density of states): 65 s on 16 vCPUs (AMD EPYC)."]}}